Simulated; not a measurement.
{"formula": "LaPt2Si3", "space_group": "I4/mmm", "property": "relaxed structure and formation energy", "method": {"name": "r²SCAN", "program": "dft", "known_error": "On alloys and other crystals with few anions or none in our tests, it missed measured formation enthalpies by 0.05 eV per atom and volumes by 1.5% on average. Its competing phases and elements may have used any of our builds. Put on one zero, their energies agreed within 0.13 meV per atom in nine of ten, but about one magnetic run in fifty ended in another state."}, "notes": ["A learned potential took the relaxation's first steps, and DFT finished it. No distortion of lower symmetry was looked for, except any that an order of spins or orbitals brings, so the crystal may be unstable against one.", "The values with spin–orbit coupling rest on a further run, with no atom moved. All the others leave it out.", "The hull is built from a list of measured and predicted phases of these elements, in the same method. Most of those were relaxed by a learned potential and then loosely by DFT, which in a few left the potential's cell as it was.", "In our tests the cohesive energies of 22 transition metals missed by 0.4 eV per atom on average, and a compound carries its elements' errors in proportion.", "The states at the Fermi level are averaged over about 0.1 eV.", "A label such as Pt1 counts that element's sites, in the structure's order.", "The formation energy is relative to double hcp La, fcc Pt and diamond Si.", "Our list of phases has no other structure of this formula, so none was compared."], "values": {"formation_energy_eV_per_atom": -0.906, "energy_above_hull_meV_per_atom": 95, "cohesive_energy_eV_per_atom": 5.79, "band_gap_eV": 0.0, "states_at_fermi_level_per_eV_per_atom": 0.58, "unenhanced_sommerfeld_coefficient_mJ_per_K2_per_mol_of_atoms": 1.36, "density_g_per_cm3": 9.24, "volume_Å3_per_atom": 18.37, "magnetic_order": "none", "formation_energy_with_spin_orbit_eV_per_atom": -0.898, "band_gap_with_spin_orbit_eV": 0.0, "states_at_fermi_level_with_spin_orbit_per_eV_per_atom": 0.59, "dimensions_of_bonding": 3, "is_polar": false, "nearest_neighbours_Å": {"Si–Si": 2.34, "Pt–Si": 2.42, "La–Si": 3.2}, "neighbours": {"La": "8 Si (4 at 3.20 and 4 at 3.29 Å) and 8 Pt (4 at 3.26 and 4 at 3.30 Å) [1 more Si at 3.91 Å]", "Pt1": "4 Si at 2.51 Å, 4 Pt at 2.97 Å and 4 La at 3.30 Å", "Pt2": "5 Si (4 at 2.42 and 1 at 2.51 Å) and 4 La at 3.26 Å", "Si1": "5 Pt at 2.51 Å and 4 La at 3.20 Å", "Si2": "1 Si at 2.34 Å, 2 Pt at 2.42 Å and 2 La at 3.29 Å [4 more Si at 2.97 Å]"}, "lowest_mixture_of_other_formulas": [{"formula": "La2Pt3Si5", "space_group": "Ibam", "share_of_atoms": 0.833, "formation_energy_eV_per_atom": -1.063, "structure_is_by_analogy": true}, {"formula": "PtSi", "space_group": "Pnma", "share_of_atoms": 0.167, "formation_energy_eV_per_atom": -0.69, "structure_is_from": "the Materials Project"}], "energy_above_that_mixture_meV_per_atom": 95}, "structure": {"cell": {"a": 4.204, "c": 24.948}, "sites": [["La", "4e", 0, 0, 0.1481], ["Pt", "4d", 0, 0.5, 0.25], ["Pt", "4e", 0, 0, 0.4053], ["Si", "4e", 0, 0, 0.3047], ["Si", "8g", 0, 0.5, 0.0468]], "relaxed_in": "r²SCAN", "before_relaxation": {"source": "a calculated one from the Alexandria database", "space_group": "I4/mmm", "cell": {"a": 4.203, "c": 25.122}, "sites": [["La", "4e", 0, 0, 0.1479], ["Pt", "4d", 0, 0.5, 0.25], ["Pt", "4e", 0, 0, 0.4051], ["Si", "4e", 0, 0, 0.3056], ["Si", "8g", 0, 0.5, 0.0466]]}}, "notes_on_the_results": {"notes": ["No lower state came from starting with parallel or opposed spins."]}, "run_times": {"relaxation_and_ground_state": ["The learned potential PET-MAD, first guess at the structure, which DFT may not use (12 atoms): 11 s on 4 vCPUs (Intel Xeon).", "r²SCAN single point, 8 runs (12 atoms): from 9 s (144 k-points, light settings) to 37 s (144 k-points, spin-polarised, light settings) on 4 vCPUs (Intel Xeon), summing to 2.6 min.", "r²SCAN single point, 3 runs (24 atoms, spin-polarised, light settings): from 9 s to 17 s (both of those: 72 k-points) on 16 vCPUs (AMD EPYC), summing to 37 s.", "r²SCAN relaxation (12 atoms, 243 k-points, 6 steps): 6 s on 16 vCPUs (AMD EPYC).", "r²SCAN single point with band energies (12 atoms, 200 k-points, bands at 106 k-points): 6 s on 16 vCPUs (AMD EPYC).", "r²SCAN single point with density of states (12 atoms, 147 k-points, 1,176-point k-mesh for the density of states): 11 s on 16 vCPUs (Intel Xeon).", "r²SCAN+SOC single point with density of states (12 atoms, 147 k-points, 1,176-point k-mesh for the density of states): 23 s on 16 vCPUs (AMD EPYC).", "Together these used 33 vCPU-minutes."]}}